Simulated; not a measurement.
{"property": "capture of carriers at a defect's level", "host": "α-Al₂O₃", "formula": "Al2O3", "space_group": "R-3c", "defect": "Ga on a site of Al next to an interstitial H", "symbol": "Ga_Al–H_i", "level": "(-2/-3)", "method": "Every value is calculated by DFT, and not measured, in our plane-wave PAW DFT code. Each is under its method's name: the screened hybrid HSE06; DD-r²SCAN, which is r²SCAN with a share of 1/ε∞ = 0.322 of unscreened exact exchange; the middle-range hybrid HISS; or plain r²SCAN, whose gap is too narrow. The cell has 190 sites, on r²SCAN's lattice, with one mean-value k-point and smooth cutoffs centred on 510 eV (HSE06 and HISS) and 540 eV (DD-r²SCAN and r²SCAN). Each charge's start came from a search of many sites, shapes and spins in r²SCAN and HSE06, on an earlier build. HSE06 relaxed those starts. To find two states that a downhill path joins, one charge's structure is then given the other charge and relaxed. Each method relaxed both states at those spins, and followed each along the line through the minima, with closed shells kept unpolarised. Lower electronic states were searched for at both minima's structures, and not at the other points. The points take a looser SCF tolerance than the default, which moved a test's energy by under 0.2 meV. Where the carrier leaves its orbital on the defect, the difference of the two curves is extended as a straight line. Levels have Kumagai and Oba's correction (Phys. Rev. B 89, 195205), and count from that method's own band edges. The ions beyond the cell are added, as a second vibration that a point charge displaces, to the relaxation energies, Huang–Rhys factors, light, barriers and cross-sections. Cross-sections follow Alkauskas, Yan and Van de Walle (Phys. Rev. B 90, 075202), on each method's anharmonic curves. All take HSE06's electron–phonon coupling with the bands within 26 meV of the edge, uncorrected for the cell's charge, and a point charge's Sommerfeld factor at HSE06's harmonic mean mass. That analysis is by our own code. There is no spin–orbit coupling, dispersion term, vibrational entropy or narrowing of the gap by vibrations.", "lab_check": {"result": "This kind missed most of the marks that were set before it was compared with measurements. Only its levels passed. The figures are HSE06's, mostly for Si, Ge and GaN, and no gate oxide or silicon nitride was checked.", "levels": "Passed in HSE06 and DD-r²SCAN, and missed in the other two. 55 of 57 were found, and missed by 0.13 eV on average (10% of the gap), and by up to 0.67. DD-r²SCAN's missed by 0.13, HISS's by 0.18 and r²SCAN's by 0.28. Differences within a host missed by 0.14 eV, which is 90% of their mean size, though those over 0.2 eV had the right sign in 93% of pairs. The only three in oxides (Ga₂O₃ and ZnO) were all about 0.4 eV too shallow (34 to 71% of their depth). HSE06's gaps of GaN and AlN are 8% too narrow, and the other hybrids' 5 to 16% too wide. Oxides' gaps may be further off.", "relaxation_energies": "Missed. 20 were too large by 0.17 eV on average (53% of the measured mean), as an offset and not a factor, and the other hybrids' were larger still. In GaN about 0.07 eV of that comes from how the measured ones are defined. Changes within a host were good to 28%, and those over 0.1 eV had the right sign in 96% of pairs. Ten phonon energies were 37% too low, largely as they leave out the ions beyond the cell.", "light": "Missed. All 16 energies were too low, by 0.45 eV on average (17%; DD-r²SCAN's missed by 12% and HISS's by 11%) and by up to 1.3 in ZnO, though changes over 0.2 eV within a host all had the right sign. Ten widths in GaN were within 11% on average, but their order was unreliable.", "cross_sections": "Missed badly. 30 of 44 got a value. The 16 that release under three times their relaxation energy were off by a median factor of 10, and by up to 10⁵. The other 14 were off by a median factor of about 6,000, and by up to 10¹⁰ or more, nearly all too low, as were all 7 at attractive centres.", "barriers": "Missed. The cross-sections' own had a value for only 11, which missed by 0.02 eV on average, or as much as their size. Of the 16 classical barriers on the curves, 8 were under 0.1 eV, and the rest were 0.12 to 2.3 eV. So a high barrier or a small cross-section here doesn't show that the real capture is slow."}, "known_error": "A random sample, of 69 levels of 25 defects, was repeated in HSE06 in a cell about twice as large, at one k-point. In gaps over 2 eV the levels moved by 0.3% of the gap on average, the relaxation energies by 1.5% of their mean and the barriers by 5% of theirs. In narrower gaps those were 1.3%, 7% and 27%, the last mostly in a few cases. Cross-sections typically moved under twofold, but at worst by over 10⁵ (in Ge). By the later, fuller set of those repeats, about one in nine distances between the minima, and one in seven Huang–Rhys factors, moved by 10% or more. Searching 26 crossings in all coordinates changed their barriers by about 20% of their mean, and lowered 5 by over 0.1 eV. In a small cell, VASP's HSE06 repeated 172 sums of the two relaxation energies to 0.3% of their mean in the wider gaps, and to 0.5% in the narrower. In one more it ended in another electronic state, and was 55% higher. A barrier that rests on an extended curve is rough. Searching 61 defects again, with three times the random moves, found a lower state at 7 of their 183 stable charges (4%).", "definitions": "Q is the mass-weighted distance along the straight line from the higher charge's minimum (x = 0) to the lower's (x = 1). A charge's relaxation energy is its energy at the other's structure above its own minimum. Its phonon energy is from the cell's curvature along Q about that minimum, and its Huang–Rhys factor counts the phonons in its relaxation. A barrier on the curves is the least classical energy at which the two states meet, with the carrier at its band's edge. Tunnelling or a crossing off the line can make a real activation energy far lower, and a repulsive centre's field adds to it. Marcus's is (released − λ)²/4λ, for the mean relaxation energy λ, where the two are within twofold. A capture is inverted if it releases more than the final charge's relaxation energy. Light's energies are vertical ones, between the level and that band's edge. They're given where they lie in the gap and both charges keep the carrier on the defect, and don't show that it glows. A width is at half height, for a Gaussian. It takes one vibration along the line for all those in the cell, and so is narrower than they would give wherever soft and stiff ones both take part. A cross-section is for direct capture by many phonons alone, into one final structure, and is the coefficient over √(3kT/m), with the density-of-states mass. It leaves out capture through excited or hydrogen-like states, other vibrations, Auger capture and light, so a real one can be far larger. The carrier is taken to be in its band, though many oxides trap holes by themselves. A host's atom between the sites, with an empty site beside it, has sometimes just swung aside by about 1 Å, with its bonds whole. A small v is a vacancy.", "notes_with_values_in_HSE06_unless_they_name_another_method": ["Some of these results are doubtful; see the notes after them."], "band_gap_eV": {"HSE06": 8.11, "DD-r²SCAN": 10.15, "HISS": 9.45, "r²SCAN": 7.15}, "level_above_valence_band_eV": {"HSE06": 7.19, "DD-r²SCAN": 8.45, "HISS": 7.94, "r²SCAN": 6.46}, "distance_between_the_minima_u½Å": {"HSE06": 2.04, "DD-r²SCAN": 2.06, "HISS": 2.1, "r²SCAN": 2.02}, "longest_move_of_an_atom_Å": {"HSE06": 0.25, "DD-r²SCAN": 0.27, "HISS": 0.27, "r²SCAN": 0.25}, "part_of_each_relaxation_energy_from_ions_beyond_the_cell_eV": 0.39, "states": [{"charge": -2, "net_spin_μB": 1, "structure_in_HSE06": "One Ga lies between the sites, with 1 H at 1.44 Å and 3 O at 1.97 Å. One H lies between the sites, with 1 Ga at 1.44 Å, 6 O at 1.98 to 2.38 Å and 1 Al at 2.05 Å. A 6-fold site of Al is empty, 1.02 Å from the Ga and 0.42 Å from the H. Those two atoms are 1.44 Å apart.", "relaxation_energy_eV": {"HSE06": 1.81, "DD-r²SCAN": 1.95, "HISS": 1.97, "r²SCAN": 1.77}, "phonon_energy_meV": {"HSE06": 52, "DD-r²SCAN": 54, "HISS": 54, "r²SCAN": 52}, "Huang_Rhys_factor": {"HSE06": 31.0, "DD-r²SCAN": 32.0, "HISS": 33.0, "r²SCAN": 30.0}}, {"charge": -3, "net_spin_μB": 0, "structure_in_HSE06": "One Ga lies between the sites, with 1 H at 1.45 Å, 3 O at 2.05 Å and 1 Al at 2.40 Å. One H lies between the sites, with 1 Ga at 1.45 Å, 6 O at 2.03 to 2.37 Å and 1 Al at 2.14 Å. A 6-fold site of Al is empty, 1.12 Å from the Ga and 0.34 Å from the H. Those two atoms are 1.45 Å apart.", "relaxation_energy_eV": {"HSE06": 1.73, "DD-r²SCAN": 1.92, "HISS": 1.98, "r²SCAN": 1.64}, "phonon_energy_meV": {"HSE06": 59, "DD-r²SCAN": 61, "HISS": 61, "r²SCAN": 58}, "Huang_Rhys_factor": {"HSE06": 26.0, "DD-r²SCAN": 29.0, "HISS": 30.0, "r²SCAN": 25.0}}], "electron_capture": {"reaction": "Ga_Al–H_i(-2) + e⁻ → Ga_Al–H_i(-3)", "centre": "repulsive", "energy_released_eV": {"HSE06": 0.92, "DD-r²SCAN": 1.7, "HISS": 1.51, "r²SCAN": 0.69}, "barrier_on_the_curves_eV": {"DD-r²SCAN": 0.01, "HISS": 0.03}, "Marcus's_barrier_eV": {"HSE06": 0.1, "DD-r²SCAN": 0.01, "HISS": 0.03, "r²SCAN": 0.15}, "absorbed_light_that_frees_the_carrier_eV": {"HSE06": 2.73, "DD-r²SCAN": 3.65, "HISS": 3.48, "r²SCAN": 2.46}, "direct_multiphonon_cross_section_at_300_K_cm²": {"HSE06": 5.7e-19, "DD-r²SCAN": 1.5e-17, "HISS": 7e-18, "r²SCAN": 8.7e-20}, "its_range_among_the_hybrids_in_decades": 1.4, "in_HSE06": {"coupling_eV_per_u½Å": 0.15, "coupling_taken_at": "Ga_Al–H_i(-3)", "Sommerfeld_factor_at_300_K": 0.00023, "coefficient_at_300_K_cm³_per_s": 1.1e-11, "cross_section_cm²": {"150 K": 2.5e-20, "450 K": 3.1e-18}, "its_activation_energy_near_300_K_eV": 0.11}}, "hole_capture": {"reaction": "Ga_Al–H_i(-3) + h⁺ → Ga_Al–H_i(-2)", "centre": "attractive", "energy_released_eV": {"HSE06": 7.19, "DD-r²SCAN": 8.45, "HISS": 7.94, "r²SCAN": 6.46}, "barrier_rests_on_an_extended_curve_in": "HSE06, DD-r²SCAN, HISS and r²SCAN", "barrier_on_the_curves_eV": {"HSE06": "over 2.5", "DD-r²SCAN": "over 2.5", "HISS": "over 2.5", "r²SCAN": "over 2.5"}, "Marcus's_barrier_eV": {"HSE06": "over 2.5", "DD-r²SCAN": "over 2.5", "HISS": "over 2.5", "r²SCAN": "over 2.5"}, "emitted_light_eV": {"HSE06": 5.38, "DD-r²SCAN": 6.5, "HISS": 5.97, "r²SCAN": 4.69}, "its_width_at_0_K_eV": {"HSE06": 0.8, "DD-r²SCAN": 0.84, "HISS": 0.84, "r²SCAN": 0.79}, "doubts_on_the_cross_section": "In HSE06 the capture releases over three times its relaxation energy, where one vibration gives far too little, and other routes usually take over. An attractive centre often captures much faster through its hydrogen-like states.", "direct_multiphonon_cross_section_at_300_K_cm²": {"HSE06": "under 1e-24", "DD-r²SCAN": "under 1e-24", "HISS": "under 1e-24", "r²SCAN": "under 1e-24"}, "in_HSE06": {"coupling_eV_per_u½Å": 0.0091, "coupling_taken_at": "Ga_Al–H_i(-2)", "Sommerfeld_factor_at_300_K": 46.0}}, "agreement_between_methods": {"the_level_lies": {"in the gap's upper half": "HSE06, DD-r²SCAN, HISS and r²SCAN"}, "the_lower_barrier_on_the_curves_is": {"the electron's": "HSE06, DD-r²SCAN, HISS and r²SCAN"}, "the_electron's_capture_is": {"not inverted": "HSE06, DD-r²SCAN, HISS and r²SCAN"}, "the_hole's_capture_is": {"inverted": "HSE06, DD-r²SCAN, HISS and r²SCAN"}, "range_of_λ_among_the_hybrids_as_percent_of_its_mean": 11}, "atoms_in_HSE06": {"orbital_that_takes_the_carrier": "By Löwdin's projections at x = 0.5 and one k-point, which can make like atoms differ, it has 45% on Ga1 (mostly p), 11% on Al2 (mostly p), 6% on O8 (mostly p), 6% on O9 (mostly p) and 6% on O7 (mostly p), and 2% on the half of the atoms that is furthest from the defect.", "columns": "atom | place at x = 0, in Å from the defect's middle | move to x = 1, in Å | moments at x = 0 and 1, in μB | Bader charges likewise", "nearest_atoms": ["Ga1 | 0.00 0.00 0.82 | 0.00 0.00 0.10 | 0.38 0.00 | 1.14 0.51", "H1 | 0.00 0.00 -0.62 | 0.00 0.00 0.09 | 0.02 0.00 | -0.40 -0.43", "O1 | 1.96 -0.12 0.71 | 0.07 0.00 -0.03 | 0.06 0.00 | -1.66 -1.69", "O2 | -0.88 1.76 0.71 | -0.04 0.06 -0.03 | 0.06 0.00 | -1.66 -1.69", "O3 | -1.09 -1.64 0.71 | -0.03 -0.06 -0.03 | 0.06 0.00 | -1.66 -1.69", "O4 | 0.86 -1.38 -1.75 | -0.01 0.00 0.00 | 0.00 0.00 | -1.71 -1.71", "O5 | -1.63 -0.06 -1.75 | 0.01 0.01 0.00 | 0.00 0.00 | -1.71 -1.71", "O6 | 0.76 1.44 -1.75 | 0.00 -0.01 0.00 | 0.00 0.00 | -1.71 -1.71", "Al1 | 0.00 0.00 -2.67 | 0.00 0.00 0.00 | 0.00 0.00 | 2.59 2.59", "O7 | 0.79 -1.56 2.85 | 0.07 -0.10 0.05 | 0.07 0.00 | -1.74 -1.75", "O8 | 0.96 1.46 2.85 | 0.06 0.11 0.05 | 0.07 0.00 | -1.74 -1.75", "O9 | -1.75 0.10 2.85 | -0.13 -0.01 0.05 | 0.07 0.00 | -1.74 -1.75", "Al2 | 0.00 0.00 3.57 | 0.00 0.00 -0.25 | 0.09 0.00 | 2.56 2.50", "O10 | -0.72 1.26 4.96 | -0.01 0.02 0.00 | 0.00 0.00 | -1.73 -1.72", "O11 | -0.73 -1.26 4.96 | -0.01 -0.01 0.00 | 0.00 0.00 | -1.73 -1.72", "O12 | 1.46 -0.01 4.96 | 0.02 0.00 0.00 | 0.00 0.00 | -1.73 -1.72"]}, "curves_in_HSE06": {"columns": "x | Q in u½Å | the cell's energy in eV above its own minimum, of Ga_Al–H_i(-2) | of Ga_Al–H_i(-3). Brackets mark a point that the curve leaves out, as one charge's electrons are changing their state there or before it, and a dash one that wasn't obtained.", "points": ["-1.47 | -2.99 | 2.480 | –", "-1.04 | -2.12 | 1.374 | (3.460)", "-0.67 | -1.37 | 0.596 | (2.749)", "-0.32 | -0.65 | 0.136 | (2.036)", "0.00 | 0.00 | 0.000 | 1.338", "0.25 | 0.51 | 0.084 | 0.815", "0.50 | 1.02 | 0.343 | 0.386", "0.75 | 1.53 | 0.783 | 0.102", "1.00 | 2.04 | 1.414 | 0.000", "1.30 | 2.64 | 2.429 | 0.160", "1.57 | 3.20 | 3.620 | 0.620", "1.84 | 3.76 | (5.031) | 1.420", "2.12 | 4.31 | (6.644) | 2.624"]}, "host_crystal": {"primitive_cell_Å": ["-4.7596 0.0000 0.0000", "2.3798 -4.1219 0.0000", "-2.3798 1.3740 4.3321"], "supercell_matrix": [[-2, -3, -1], [0, 2, -1], [3, 0, -1]], "nearest_image_Å": 12.7, "means_over_directions_in_r²SCAN": {"optical_permittivity": 3.1, "static_permittivity": 10.1, "mean_longitudinal_optical_phonon_meV": 108}, "masses_of_one_band_and_valley_in_HSE06": {"electron": {"density_of_states": 0.38, "harmonic_mean": 0.38}, "hole": {"density_of_states": 2.1, "harmonic_mean": 0.9}}}, "notes_on_the_results": {"notes_with_values_in_HSE06_unless_they_name_another_method": ["This Ga_Al–H_i(-2) lies 0.73 eV above the lowest that was found at that charge, and so is metastable. The level between the two charges' lowest states is at 7.92 eV from the valence band's edge.", "In Ga_Al–H_i(-2), Ga has left its site.", "In Ga_Al–H_i(-3), Ga has left its site.", "In the search for starts this pair at -3 lay above its separated parts at every Fermi level, so there it isn't bound, and would last only while they can't move."]}, "run_times": ["HSE06 relaxation and search for lower electronic states in our DFT code, 4 runs (191 atoms): 19 to 25 s each on one H100.", "HSE06 in our DFT code: both charges' relaxations, the points of both curves, and the searches for lower electronic states (191 atoms): 160 s on one H100.", "HSE06 relaxation of the perfect supercell, and band edges in the primitive cell, in our DFT code (190 atoms): 22 s on one H200.", "HSE06 electron–phonon couplings with the band edges in our DFT code (191 atoms): 120 s on one H100.", "DD-r²SCAN in our DFT code: both charges' relaxations, the points of both curves, and the searches for lower electronic states (191 atoms): 198 s on one H100.", "DD-r²SCAN relaxation of the perfect supercell, and band edges in the primitive cell, in our DFT code (190 atoms): 14 s on one H200.", "HISS in our DFT code: both charges' relaxations, the points of both curves, and the searches for lower electronic states (191 atoms): 197 s on one H100.", "HISS relaxation of the perfect supercell, and band edges in the primitive cell, in our DFT code (190 atoms): 28 s on one H200.", "r²SCAN in our DFT code: both charges' relaxations, the points of both curves, and the searches for lower electronic states (191 atoms): 644 s on 32 vCPUs (AMD EPYC 9755).", "r²SCAN relaxation of the perfect supercell, and band edges in the primitive cell, in our DFT code (190 atoms): 12 s on 32 vCPUs (AMD EPYC)."]}